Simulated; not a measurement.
{"formula": "ZnTiO3", "space_group": "R3c", "property": "core-level shift in X-ray photoemission", "of": {"line": "Zn 2p", "reference": "zinc, in space group 194"}, "method": {"name": "r²SCAN without spin–orbit coupling, with a core electron taken out of one atom in a supercell of 80 atoms, and the valence electrons relaxed (ΔSCF). Our own script subtracts the reference crystal's result", "program": "VASP 6.6.1, with our DFT code and pydefect 0.10.1 for a charged supercell's images", "known_error": "In our tests on 16 lines of oxides with a gap, 11 shifts were 0.4 to 1.5 eV above the measured ones, by 1.1 on average, and the others, which were Ti's and those of the narrow-gap Bi₂O₂Se, were up to 0.8 below them."}, "notes": ["The hole leaves the supercell charged. The screening part includes a correction of +0.40 eV for its periodic images, with the electrons' permittivity of 5.1 to 5.7 that our DFT code gives in r²SCAN.", "Counted from the valence band's top, as the known error's measurements of such crystals are too, a shift tells as much of that top as of the atom's charge. Counted from the Fermi level, as most spectra are, the line would lie higher by up to that top's real distance from the conduction band. The top is r²SCAN's, whose error differs between kinds of state, so a small shift between two crystals with unlike tops may be the functional's.", "A positive shift is a higher binding energy than the reference's. The initial-state part is from the level's depth in the ground state, and the screening part is positive where the hole is screened less well than in the reference. Satellites, vibrations and surfaces are left out.", "The level's depth is from the crystal's own cell, and the screening part from two runs of the supercell with the same settings, with the hole and without. There the hole's atom is a species of its own, and the others may have softer PAW files.", "The reference was calculated at its measured structure.", "The remaining notes are on the crystal's structure and ground state.", "A real form can lie above another if it is made at high pressure or temperature. DFT can also misrank two forms, as r²SCAN puts rutile above anatase, and hcp Co above bcc.", "In a wide-gap oxide of Ti, V, Nb, Ta, Mo or W, the gap in r²SCAN is typically 0 to 15% below the measured edge of absorption, by our tests."], "values": {"binding_energy_from_the_valence_band_top_eV": 1019.41, "binding_energy_shift_eV": -2.39, "initial_state_part_eV": -4.3, "screening_part_eV": 1.91, "counted_from": "the valence band's top", "reference_counted_from": "the Fermi level"}, "structure": {"cell": {"a": 5.083, "c": 13.752}, "sites": [["Zn", "6a", 0, 0, 0], ["Ti", "6a", 0, 0, 0.2204], ["O", "18b", 0.0429, 0.3434, 0.2829]], "relaxed_in": "r²SCAN", "starting_structure": "a calculated one from the Materials Project"}, "ground_state": {"method": "r²SCAN", "program": "our DFT code", "energy_above_hull_meV_per_atom": 35, "magnetic_order": "none"}, "notes_on_the_results": {"notes": ["The remaining notes are on the crystal's structure and ground state.", "Another structure of this formula, one from the Materials Project in space group R-3, lies 26 meV per atom below the crystal."]}, "run_times": {"this_property": ["Our DFT code, r²SCAN DFPT permittivity and Born charges with their ground state (10 atoms, 108 k-points, further k-points of its own for the field's response): 10 s on 4 vCPUs (AMD EPYC).", "pydefect, image-charge correction: 2 s on 4 vCPUs (Intel Xeon).", "Its runs, timed or not, include those on its reference."]}}